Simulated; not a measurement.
{"formula": "C12H12NO2P", "space_group": "P2_1", "property": "relaxed structure and formation energy", "method": {"name": "r²SCAN+rVV10", "program": "dft", "known_error": "On molecular and organic crystals with hydrogen in our tests, none with a Hubbard U, it put 14 formation energies 0.1 eV per atom below their measured enthalpies, and made volumes 5% too small, on average. Its competing phases and elements may have used any of our builds. Put on one zero, their energies agreed within 0.13 meV per atom in nine of ten, but about one magnetic run in fifty ended in another state."}, "notes": ["The hull is built from a list of measured and predicted phases of these elements, in the same method. Most of those were relaxed by a learned potential and then loosely by DFT, which in a few left the potential's cell as it was.", "The formation energy leaves out zero-point energy, which matters with so much hydrogen, and in our tests those of compounds rich in N–H bonds lay 0.06 to 0.19 eV per atom below their measured enthalpies.", "The cohesive energy is relative to free atoms, and not to free molecules.", "An organic compound can lie far above the hull and still keep, since its bonds change only over high barriers.", "The groups are judged by their atoms' distances, and leave out bonds to metals.", "A label such as C1 counts that element's sites, in the structure's order.", "The formation energy is relative to graphite, H₂ molecules, black P (measured enthalpies usually start from red P or else from white P, which lies higher), O₂ molecules and N₂ molecules.", "Our list of phases has no other structure of this formula, so none was compared.", "In a crystal of molecules, the gap in r²SCAN+rVV10 was typically 35 to 45% narrower than by G₀W₀ in our tests."], "values": {"formation_energy_eV_per_atom": -0.153, "energy_above_hull_meV_per_atom": 250, "cohesive_energy_eV_per_atom": 4.96, "band_gap_eV": 3.9, "gap_is_direct": false, "least_direct_gap_eV": 3.92, "density_g_per_cm3": 1.43, "volume_Å3_per_atom": 9.69, "magnetic_order": "none", "covalent_groups_of_non_metals_per_formula_unit": {"C12H12NO2P": 1}, "dimensions_of_bonding": 0, "is_polar": true, "nearest_neighbours_Å": {"H–O": 0.98, "H–N": 1.03, "C–H": 1.08, "C–C": 1.39, "P–O": 1.5}, "neighbours": {"C1, C2, C3, C4, C5, C6, C7, C8, C10 and C12": "1 H at 1.08 to 1.09 Å and 2 C at 1.39 to 1.40 Å (C–C–C 120°)", "C9 and C11": "2 C at 1.40 Å (120° apart) and 1 P at 1.79 Å", "H1, H2, H3, H4, H5, H6, H7, H8, H10 and H12": "1 C at 1.08 to 1.09 Å", "H9": "1 O at 0.98 Å, facing 1 O at 1.67 Å (O–H···O 163°)", "H11": "1 N at 1.03 Å, facing 1 O at 1.92 Å (N–H···O 155°)", "P": "1 O at 1.50 Å, 1 N at 1.67 Å and 2 C at 1.79 Å", "O1": "1 H at 0.98 Å and 1 N at 1.43 Å", "O2": "1 P at 1.50 Å", "N": "1 H at 1.03 Å, 1 O at 1.43 Å and 1 P at 1.67 Å (O–N–P 112°)"}, "lowest_mixture_of_other_formulas": [{"formula": "CH4", "space_group": "I-43m", "share_of_atoms": 0.409, "formation_energy_eV_per_atom": -0.258, "structure_is_from": "the Materials Project"}, {"formula": "C", "share_of_atoms": 0.347}, {"formula": "(NH4)4P4O12", "space_group": "Cmce", "share_of_atoms": 0.214, "formation_energy_eV_per_atom": -1.334, "structure_is_from": "the Materials Project"}, {"formula": "PN2H", "space_group": "P2_12_12_1", "share_of_atoms": 0.024, "formation_energy_eV_per_atom": -0.521, "structure_is_from": "the Materials Project"}, {"formula": "P", "share_of_atoms": 0.006}], "energy_above_that_mixture_meV_per_atom": 250}, "structure": {"cell": {"a": 8.435, "b": 5.668, "c": 11.715, "beta": 104.42}, "sites": [["C", "2a", 0.0273, 0, 0.1985], ["C", "2a", 0.0466, 0.7073, 0.8524], ["C", "2a", 0.0454, 0.3801, 0.1096], ["C", "2a", 0.1853, 0.637, 0.4928], ["C", "2a", 0.1934, 0.9647, 0.2105], ["C", "2a", 0.211, 0.4265, 0.4391], ["C", "2a", 0.2123, 0.3466, 0.122], ["C", "2a", 0.2743, 0.6859, 0.6071], ["C", "2a", 0.2866, 0.138, 0.1723], ["C", "2a", 0.3243, 0.2633, 0.5003], ["C", "2a", 0.3884, 0.5232, 0.6686], ["C", "2a", 0.4121, 0.3102, 0.6149], ["H", "2a", -0.0129, 0.5407, 0.0694], ["H", "2a", 0.0467, 0.3658, 0.7737], ["H", "2a", 0.0958, 0.7636, 0.4462], ["H", "2a", 0.1767, 0.7324, 0.8625], ["H", "2a", 0.1417, 0.3874, 0.3501], ["H", "2a", 0.2501, 0.8016, 0.2485], ["H", "2a", 0.2546, 0.8493, 0.6497], ["H", "2a", 0.2854, 0.4792, 0.0921], ["H", "2a", 0.3561, 0.0866, 0.8572], ["H", "2a", 0.3432, 0.0982, 0.4589], ["H", "2a", 0.4411, 0.85, 0.0232], ["H", "2a", 0.4968, 0.1795, 0.6632], ["P", "2a", 0.4991, 0.5961, 0.816], ["O", "2a", 0.3412, 0.2515, 0.8786], ["O", "2a", 0.4246, 0.8091, 0.8579], ["N", "2a", 0.4977, 0.8424, 0.1115]], "relaxed_in": "r²SCAN+rVV10", "before_relaxation": {"source": "a measured one from the Crystallography Open Database", "space_group": "P2_1", "cell": {"a": 8.52, "b": 5.751, "c": 11.958, "beta": 105.32}, "sites": [["C", "2a", 0.0341, 0, 0.1963], ["C", "2a", 0.036, 0.7066, 0.8524], ["C", "2a", 0.0572, 0.374, 0.1105], ["C", "2a", 0.1895, 0.6263, 0.4943], ["C", "2a", 0.1993, 0.9591, 0.2077], ["C", "2a", 0.2185, 0.4216, 0.4415], ["C", "2a", 0.2226, 0.3343, 0.1223], ["C", "2a", 0.2744, 0.6713, 0.6092], ["C", "2a", 0.2934, 0.126, 0.1703], ["C", "2a", 0.3292, 0.2612, 0.5022], ["C", "2a", 0.3864, 0.5104, 0.6703], ["C", "2a", 0.4124, 0.3036, 0.617], ["H", "2a", 0.006, 0.5163, 0.079], ["H", "2a", 0.024, 0.3833, 0.779], ["H", "2a", 0.114, 0.7213, 0.452], ["H", "2a", 0.148, 0.7223, 0.857], ["H", "2a", 0.155, 0.3953, 0.367], ["H", "2a", 0.247, 0.8153, 0.239], ["H", "2a", 0.263, 0.8123, 0.648], ["H", "2a", 0.292, 0.4503, 0.093], ["H", "2a", 0.352, 0.1063, 0.857], ["H", "2a", 0.354, 0.1203, 0.468], ["H", "2a", 0.451, 0.8273, 0.039], ["H", "2a", 0.49, 0.2003, 0.661], ["P", "2a", 0.494, 0.5791, 0.8172], ["O", "2a", 0.3405, 0.2335, 0.8745], ["O", "2a", 0.418, 0.7842, 0.8595], ["N", "2a", 0.4991, 0.8271, 0.1138]]}}, "measured": ["Measured at 120 K: a = 8.520 Å, b = 5.751 Å, c = 11.958 Å and β = 105.32° (Blatch et al., Acta Crystallographica E, 2006; COD 2211121). The relaxed volume is 4.0% smaller. In the measured cell, the relaxed fractional coordinates put every atom but H within 0.11 Å of its measured place, and every H within 0.28 Å. A measured place of H is often rough, above all where it was found with X-rays, which hardly see H and put it too near the atom that it is bonded to."], "notes_on_the_results": {"notes": ["DFT reaches this structure both by itself and after a learned potential has taken the relaxation's first steps. No distortion of lower symmetry was looked for, except any that an order of spins or orbitals brings, so the crystal may be unstable against one.", "The strongest bonds, judged by their lengths, form separate C₁₂H₁₂PO₂N groups, and the shortest contact between those is H–O at 1.67 Å. Between atoms other than H it is O–O at 2.63 Å.", "No moments survive from a start with parallel spins.", "The band gap is indirect, from a point near k = (0.52, 0.46, −0.45) to a point near k = (0.02, 0.42, −0.03). The least direct gap lies at a point near k = (0.05, 0.46, −0.16). Here k is in the reciprocal axes of the conventional cell."]}, "run_times": {"relaxation_and_ground_state": ["The learned potential PET-MAD, first guess at the structure, which DFT may not use (56 atoms): 44 s on 4 vCPUs (AMD EPYC).", "r²SCAN+rVV10 single point, 2 runs (56 atoms, 18 k-points, spin-polarised): 15 to 17 s each on 16 vCPUs (AMD EPYC).", "r²SCAN+rVV10 relaxation, 3 runs (56 atoms): from 23 s (80 k-points, 2 steps) to 42 s (18 k-points, 13 steps) on 16 vCPUs (AMD EPYC), summing to 92 s.", "r²SCAN+rVV10 single point with band energies, 4 runs (56 atoms, 18 k-points): from 13 s (bands at 10 k-points) to 38 s (bands at 54 k-points) on 16 vCPUs (AMD EPYC), summing to 1.9 min.", "Together these used 66 vCPU-minutes."]}}